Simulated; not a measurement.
{"formula": "AgPdO(AsO4)", "space_group": "C2/c", "property": "band gap", "method": {"name": "HSE06, without phonons or spin–orbit coupling, but for the values that name the coupling", "program": "dft", "known_error": "We have no test on such crystals, and in our tests on nine compounds of Pd, Pt or Ir without moments, none an oxide, fluoride or chloride, HSE06 missed the measured gap by 0.3 eV on average, either way."}, "notes": ["HSE06's band edges were sought on its k-mesh, at points where the ground state's bands lie at or near their edges, and where its own levels pointed to a narrower gap. So a place that symmetry doesn't fix is usually taken from those bands, and is only rough.", "The change that spin–orbit coupling makes to the gap is from HSE06 made self-consistent with it.", "Coordinates of k are in the reciprocal axes of the conventional cell.", "The remaining notes are on the crystal's structure and ground state.", "r²SCAN puts Cu's and Ag's filled d levels too high, so such a compound's gap is typically 0.8 to 1.5 eV too narrow, and can close."], "structure": {"cell": {"a": 6.736, "b": 8.865, "c": 7.257, "beta": 114.92}, "sites": [["Ag", "4e", 0, 0.332, 0.25], ["Pd", "4a", 0, 0, 0], ["As", "4e", 0, 0.6883, 0.25], ["O", "4e", 0, 0.0897, 0.25], ["O", "8f", 0.1193, 0.2027, 0.6297], ["O", "8f", 0.1852, 0.43, 0.9244]], "relaxed_in": "r²SCAN", "starting_structure": "a calculated one from the Alexandria database"}, "values": {"band_gap_eV": 0.72, "gap_type": "indirect", "valence_top_at": "near k = (0.47, 0, −0.5)", "conduction_bottom_at": "zone-boundary point k = (0, 1, 0)", "least_direct_gap_eV": 1.01, "least_direct_gap_at": "near k = (0.57, 0.26, −0.51)", "band_gap_with_spin_orbit_eV": 0.72, "least_direct_gap_with_spin_orbit_eV": 1.01}, "ground_state": {"method": "r²SCAN", "program": "dft", "energy_above_hull_meV_per_atom": 58, "band_gap_eV": 0.0, "magnetic_order": "none"}, "notes_on_the_results": {"notes": ["The structure was relaxed as a metal's, since r²SCAN leaves it no gap."]}, "run_times": {"this_property": ["HSE06 single point with band energies, 2 runs (16 atoms): 24 s (48 k-points, bands at 8 k-points) and 34 s (84 k-points, bands at 9 k-points) on 16 vCPUs (AMD EPYC).", "HSE06 single point, 2 runs (16 atoms): 19 s (48 k-points) and 28 s (84 k-points) on 16 vCPUs (AMD EPYC).", "r²SCAN+SOC single point with band energies (16 atoms, 150 k-points, with a search for the band edges over many further k-points): 25 s on 16 vCPUs (AMD EPYC).", "HSE06+SOC single point with band energies (16 atoms, 48 k-points, bands at 3 k-points): 1.9 min on 32 vCPUs (AMD EPYC).", "Together these used 94 vCPU-minutes."]}}